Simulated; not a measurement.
{"formula": "K2AgIn3Se6", "space_group": "C2/c", "property": "electric field gradients and quadrupole couplings", "method": {"name": "r²SCAN+rVV10", "program": "dft", "known_error": "In our tests on 74 crystals, 83 quadrupole couplings of various elements lay typically 10% from the measured ones, and within 25% four times in five, though small ones can be far off."}, "notes": ["The gradients are for atoms at rest. Vzz is the tensor's principal value of largest size. A coupling is the size of eQVzz/h, for the isotope's tabulated quadrupole moment Q (Stone, IAEA, INDC(NDS)-0833, 2021). A site's number counts its element's sites in the structure's order.", "Spin–orbit coupling is left out, which can move the gradients at and beside In. In our tests it moved some heavy elements' by next to nothing, and Bi's in Bi₂Se₃ by over half.", "The remaining notes are on the crystal's structure and ground state.", "r²SCAN+rVV10 puts Cu's and Ag's filled d levels too high, so such a compound's gap is typically 0.6 to 1.1 eV too narrow, and can close."], "values": {"sites": {"K1": {"Vzz_1e21_V_per_m2": 0.47, "asymmetry": 0.27, "isotope": "39K", "quadrupole_coupling_size_MHz": 0.689, "highest_NQR_line_MHz": 0.349}, "K2": {"Vzz_1e21_V_per_m2": 0.46, "asymmetry": 0.47, "isotope": "39K", "quadrupole_coupling_size_MHz": 0.668, "highest_NQR_line_MHz": 0.346}, "Ag1": {"Vzz_1e21_V_per_m2": -1.73, "asymmetry": 0.45}, "Ag2": {"Vzz_1e21_V_per_m2": -1.72, "asymmetry": 0.75}, "In1": {"Vzz_1e21_V_per_m2": -3.2, "asymmetry": 0.07, "Vzz_axis": "at 40° to its shortest bond (to Se)", "isotope": "115In", "quadrupole_coupling_size_MHz": 59.7, "highest_NQR_line_MHz": 9.95}, "In2": {"Vzz_1e21_V_per_m2": -3.45, "asymmetry": 0.07, "Vzz_axis": "at 35° to its shortest bond (to Se)", "isotope": "115In", "quadrupole_coupling_size_MHz": 64.4, "highest_NQR_line_MHz": 10.7}, "In3": {"Vzz_1e21_V_per_m2": -4.63, "asymmetry": 0.1, "Vzz_axis": "at 38° to its shortest bond (to Se)", "isotope": "115In", "quadrupole_coupling_size_MHz": 86.5, "highest_NQR_line_MHz": 14.4}, "Se1": {"Vzz_1e21_V_per_m2": -24.5, "asymmetry": 0.55}, "Se2": {"Vzz_1e21_V_per_m2": -16.9, "asymmetry": 0.63}, "Se3": {"Vzz_1e21_V_per_m2": -16.6, "asymmetry": 0.65}, "Se4": {"Vzz_1e21_V_per_m2": -16.8, "asymmetry": 0.62}, "Se5": {"Vzz_1e21_V_per_m2": -24.6, "asymmetry": 0.54}, "Se6": {"Vzz_1e21_V_per_m2": -16.5, "asymmetry": 0.66}}}, "structure": {"cell": {"a": 11.674, "b": 11.668, "c": 21.268, "beta": 98.1}, "sites": [["K", "8f", 0.07, 0.1775, 0.0837], ["K", "8f", 0.1545, 0.4504, 0.4163], ["Ag", "4e", 0, 0.0628, 0.25], ["Ag", "4e", 0, 0.5667, 0.25], ["In", "8f", 0.0355, 0.1845, 0.8901], ["In", "8f", 0.2132, 0.4364, 0.6107], ["In", "8f", 0.247, 0.186, 0.75], ["Se", "8f", 0.046, 0.3345, 0.5375], ["Se", "8f", 0.0995, 0.4258, 0.1743], ["Se", "8f", 0.118, 0.0531, 0.6736], ["Se", "8f", 0.1396, 0.2018, 0.3262], ["Se", "8f", 0.1565, 0.0363, 0.9628], ["Se", "8f", 0.1563, 0.317, 0.8267]], "relaxed_in": "r²SCAN+rVV10", "starting_structure": "a calculated one from the Materials Project"}, "ground_state": {"method": "r²SCAN+rVV10", "program": "dft", "energy_above_hull_meV_per_atom": 0, "magnetic_order": "none"}, "notes_on_the_results": {"notes": ["By Löwdin's projections, In1's p orbital along the axis of Vzz holds 0.55 electrons, and the two across it 0.52 each on average; In2's p orbital along the axis of Vzz holds 0.56 electrons, and the two across it 0.52 each on average; In3's p orbital along the axis of Vzz holds 0.57 electrons, and the two across it 0.52 each on average. These counts move charge from anions to cations, so they compare only between sites with like neighbours, and to about 0.03 electron. In our tests an imbalance of under 0.2 electron followed the gradient poorly."]}, "run_times": {"this_property": ["r²SCAN+rVV10 single point with electric field gradients (48 atoms, 36 k-points): 1.7 min on 16 vCPUs (Intel Xeon).", "r²SCAN+rVV10 single point (48 atoms, 36 k-points): 3.4 min on 16 vCPUs (Intel Xeon).", "Together these used 82 vCPU-minutes."]}}